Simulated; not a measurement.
{"formula": "MoSi2", "space_group": "P6_222", "property": "point defect", "of": {"defect": "B on Si's site"}, "method": {"name": "r²SCAN supercell at one k-point, searched from several starting structures in PBEsol, corrected for its size, and set against HSE06's band edges, with the energies of the states that are stable or nearly so from a larger supercell of 162 atoms", "program": "VASP 6.6.1, with our DFT code for the band edges and the permittivity, and pydefect 0.10.1 for the correction", "known_error": "Twenty-four acceptors' levels were 0.26 eV from measured ones on average, and mostly too deep; formation energies were 0.5 eV off for Schottky and Frenkel pairs, nearly all in halides, and a like calculation of neutral oxygen vacancies was 0.8 eV off; those tests had no larger supercell, with which 21 acceptors' error fell from 0.22 to 0.16 eV."}, "notes": ["Charges from +1 to −1 were calculated, in a supercell of 72 atoms whose images lie 10.3 Å apart. There, at one mean-value k-point, away from Γ, VASP relaxed ten defect structures with PBEsol, and then, with r²SCAN, the best at each charge that the defect held. A relaxation stops, often at its first step in the second functional, once it is predicted to gain under 4 meV more in the first or 8 meV in the second, and that gain is counted. One that runs out of steps may have up to 50 meV left. The size correction (after Kumagai and Oba) uses a static permittivity of 47 to 55 by axis.", "Only the nearest neighbours are listed, so longer bonds may be left out.", "The remaining notes are on the crystal's structure and ground state.", "A real form can lie above another if it is made at high pressure or temperature. DFT can also misrank two forms, as r²SCAN puts rutile above anatase, and hcp Co above bcc.", "In an intermetallic compound, boride, carbide or silicide of a transition metal, the gap in r²SCAN can be too wide as well as too narrow."], "structure": {"cell": {"a": 4.584, "c": 6.576}, "sites": [["Mo", "3c", 0.5, 0, 0], ["Si", "6i", 0.1639, 0.3278, 0]], "relaxed_in": "r²SCAN", "starting_structure": "a calculated one from the Materials Project"}, "values": {"host_band_gap_eV": 0.54, "stable_charges": [0, -1], "transition_levels": [{"charges": "0/-1", "above_valence_band_eV": 0.0, "below_conduction_band_eV": 0.54, "kind": "shallow acceptor"}], "formation_energy_with_fermi_level_at_valence_band_top_eV": {"0": 1.29, "-1": 1.29}, "formation_energy_with_fermi_level_in_mid_gap_eV": 1.03, "growth_for_these_energies": {"favours_the_defect": "most", "chemical_potentials_from_elements_at_0_K_eV": {"B": -0.3, "Si": -0.28}, "in_equilibrium_with": ["solid MoB₂ from the Materials Project"]}}, "ground_state": {"method": "r²SCAN", "program": "our DFT code", "energy_above_hull_meV_per_atom": 30, "magnetic_order": "none"}, "notes_on_the_results": {"notes": ["Aligned by the mean electrostatic potential, HSE06's valence-band top lies 0.21 eV below r²SCAN's, and its conduction-band bottom 0.17 eV above r²SCAN's, whose gap is 0.16 eV with the supercell's settings. Unless it is said below, a deep level stays put while those edges move, so its depth changes by that edge's shift.", "With r²SCAN, VASP also relaxed the states that are stable or nearly so in a larger supercell, of 162 atoms whose images lie 13.2 Å apart, and corrected them likewise. That changed their energies by −0.01 eV at −1. The results include those changes, while the structures and any other state's energy are the first cell's. Counting from the valence-band top, the first cell alone gave (0/−1) shallow, under 0.01 eV from the valence-band top by a hydrogen-like model.", "The level (0/−1) is shallow: no deeper state of its hole was found by a search that began in PBEsol, and a hydrogen-like model with a calculated band mass of 0.49 free-electron masses binds it by under 0.01 eV.", "At a charge of −1, it has 5 Si at 2.42 to 2.63 Å and 5 Mo at 2.50 to 2.65 Å, where Si had 5 Si at 2.55 to 2.67 Å and 5 Mo at 2.57 to 2.67 Å.", "The remaining notes are on the crystal's structure and ground state.", "The crystal lies 30 meV per atom above another structure of this formula, a measured one (COD 1010282) in space group I4/mmm."]}, "run_times": {"this_property": ["Our DFT code, r²SCAN single point (9 atoms, 100 k-points): 3 s on 4 vCPUs (Intel Xeon 6975P-C).", "Our DFT code, HSE06 single point with band energies (9 atoms, 144 k-points, bands at 1 k-point): 24 s on 16 vCPUs (AMD EPYC).", "Our DFT code, r²SCAN single point with band energies (9 atoms, 245 k-points, bands at 4 k-points): 6 s on 4 vCPUs (AMD EPYC).", "Our DFT code, r²SCAN DFPT Γ-point phonons, permittivity and Born charges with their ground state (9 atoms, 384 k-points, 1,152-point k-mesh for the density and further k-points of its own for the field's response): 2.8 min on 4 vCPUs (Intel Xeon Platinum 8488C).", "pydefect, finite-size charge corrections, 10 runs: 1 to 2 s each on 4 vCPUs, summing to 19 s.", "Its runs, timed or not, include those on the perfect crystal, and any on an element, but not those behind its hull of competing phases."]}}